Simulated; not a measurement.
{"formula": "PbS", "space_group": "P6_3/m", "property": "orbital make-up of the electronic states", "method": {"name": "r²SCAN+rVV10, with Löwdin's projections of the states", "program": "our DFT code", "known_error": "In our tests on 61 crystals, our DFT code and VASP agreed within 0.05 eV on a centre and 1 point on a share nine times in ten, but another choice of orbitals often changes a share by 10 to 60% of itself, and typically moves a centre by 0.1 eV, or by 0.3 for an early metal's d and 0.7 for a metal's p."}, "notes": ["Our DFT code projects the states on free atoms' orbitals, made orthogonal by Löwdin's method, and our own script averages over energy, so counts and shares are approximate.", "A shell's centre is the mean energy of the middle 80% of its filled states, over all its element's atoms, and its marks are the means around their 10% and 90% points. Its count includes its share of the bonds, so a formally empty shell has one too.", "Energies are from the valence-band top, and states are counted down to −17 eV. A shell may have gaps between its marks, so its centre is a mean and needn't be a level. Weight in a distant band can pull a mark far out, and the centre too.", "The shares of the highest filled and the lowest empty state are means over any states that are degenerate with them. Those within 0.3 eV can differ, since a flatter band nearby can outweigh that state.", "The rest of the states lies in shells that aren't named, such as most elements' outer s, or in no orbital, as between the atoms.", "These states are calculated without spin–orbit coupling, which would split Pb 6p.", "The remaining notes are on the crystal's structure and ground state.", "Without spin–orbit coupling, the gap in r²SCAN+rVV10 of a compound of Pb, Bi or Po can be far wider than the real one, as it is in PbTe and Bi₂Te₃.", "With spin–orbit coupling a gap in r²SCAN+rVV10 is usually too narrow, so it needn't be nearer the real one than the gap without."], "caution": "The crystal's structure or ground state is in some doubt; see the notes after the results.", "values": {"filled_shells": {"Pb 6s": {"electrons_per_atom": 1.9, "centre_eV": -6.96, "lower_mark_eV": -9.9, "upper_mark_eV": -1.3}, "Pb 6p": {"electrons_per_atom": 1.6, "centre_eV": null, "lower_mark_eV": null, "upper_mark_eV": -1.0}, "S 3p": {"electrons_per_atom": 4.7, "centre_eV": -2.03, "lower_mark_eV": -5.3, "upper_mark_eV": -0.5}}, "shares_within_0.3_eV_of_the_valence_band_top_percent": {"S 3p": 71, "Pb 6s": 17, "Pb 6p": 10, "the rest": 2}, "shares_within_0.3_eV_of_the_conduction_band_bottom_percent": {"Pb 6p": 69, "S 3p": 12, "Pb 6s": 6, "the rest": 13}, "shares_of_the_highest_filled_state_percent": {"S 3p": 64, "Pb 6s": 22, "Pb 6p": 13, "the rest": 1}, "shares_of_the_lowest_empty_state_percent": {"Pb 6p": 75, "S 3p": 7, "Pb 6s": 6, "the rest": 11}}, "structure": {"cell": {"a": 8.304, "c": 5.896}, "sites": [["Pb", "6h", 0.075, 0.377, 0.25], ["S", "6h", 0.3422, 0.2625, 0.25]], "relaxed_in": "r²SCAN+rVV10", "starting_structure": "a calculated one from the Alexandria database"}, "ground_state": {"method": "r²SCAN+rVV10", "program": "our DFT code", "energy_above_hull_meV_per_atom": 131, "magnetic_order": "none"}, "notes_on_the_results": {"notes": ["Part of Pb 6p lies far down, among the s bands, which pull its lower mark down to −12.2 eV, and can pull its centre too, which comes out at −3.72 eV, so neither is given as a value.", "The remaining notes are on the crystal's structure and ground state.", "The crystal's relaxation moved far from the starting structure.", "The crystal lies 131 meV per atom above another structure of this formula, a measured one (COD 9013402) in space group Fm-3m."]}, "run_times": {"this_property": ["Our DFT code, r²SCAN+rVV10 single point with density of states (12 atoms, 80 k-points, 640-point k-mesh for the density of states): 18 s on 16 vCPUs (AMD EPYC)."]}}